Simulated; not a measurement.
{"formula": "VFeRh4Zn2", "space_group": "P4/mmm", "property": "magnetic ground state among collinear orders", "method": {"name": "r²SCAN", "program": "dft", "known_error": "On metals of V to Ni other than oxides and halides in our tests, it told rightly whether a magnet has a net moment or is an antiferromagnet in 82 of 96, made strong magnets' net moments 14% too large on average, and gave moments to 13 of 22 that have no magnetic order. Its competing phases and elements may have used any of our builds. Put on one zero, their energies agreed within 0.13 meV per atom in nine of ten, but about one magnetic run in fifty ended in another state."}, "notes": ["The moments are spins alone, and a site's is that within a sphere whose radius is about 0.4 of its atom's shortest bond.", "The polarisation is averaged over about 0.1 eV.", "Moments that are too large can reverse the polarisation's sign, as they do in iron.", "In our tests r²SCAN made most magnetic metals' net moments too large, a few by over half. A weak moment can be several times too large, and even a large one may not be real."], "caution": "Some of these results are doubtful; see the notes after them.", "values": {"magnetic_order": "ferromagnetic", "kind_of_order_is_decided_in_this_method": true, "net_moment_μB_per_formula_unit": 5.03, "magnetisation_T": 0.55, "site_moments_μB": {"V": 0.16, "Fe": 3.46, "Rh": 0.4}, "spin_polarisation_at_fermi_level_percent": 78, "list_of_orders": [{"order": "parallel spins", "energy_meV_per_magnetic_atom": 0}, {"order": "spins opposed in none of the Fe–Fe pairs at 4.21 Å and half at 6.02 Å", "energy_meV_per_magnetic_atom": 41}, {"order": "spins opposed in none of the Fe–Fe pairs at 4.21 Å and all at 6.02 Å", "energy_meV_per_magnetic_atom": 61}, {"order": "spins opposed in half of the Fe–Fe pairs at 4.21 Å and none at 6.02 Å", "energy_meV_per_magnetic_atom": 151}, {"order": "spins opposed in all of the Fe–Fe pairs at 4.21 Å and none at 6.02 Å", "energy_meV_per_magnetic_atom": 153}]}, "structure": {"cell": {"a": 4.206, "c": 6.015}, "sites": [["V", "1a", 0, 0, 0], ["Fe", "1d", 0.5, 0.5, 0.5], ["Rh", "4i", 0, 0.5, 0.2483], ["Zn", "1b", 0, 0, 0.5], ["Zn", "1c", 0.5, 0.5, 0]], "relaxed_in": "r²SCAN", "starting_structure": "a calculated one from the Open Quantum Materials Database"}, "ground_state": {"method": "r²SCAN", "program": "dft", "energy_above_hull_meV_per_atom": 0}, "notes_on_the_results": {"notes": ["By their coarse meshes of k-points, the list's energies can be several meV off.", "This is the lowest state found from nine collinear starts. The list's distances and energies, per Fe, are from rougher runs with fewer k-points, on the structure relaxed from parallel spins. With the full k-points, and relaxed only where that promised a gain, the best other state of short period (spins opposed in none of the pairs at 4.21 Å and all at 6.02 Å) lies 60 meV per Fe higher. An order that turns over less often, as with two layers up and two down, or unevenly, as with one spin in four, lies closer to parallel spins, at +41 meV per Fe in the rougher runs, but isn't counted as the best other state. The list leaves out further states, from +173 up."]}}